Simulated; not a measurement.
{"molecule": "Si(O)HMe", "what": "The cross section and rate for the ionisation of hydrido(methyl)oxosilicon by electrons, with its polarisability, in the gas", "formula": "CH4OSi", "ligands": {"Me": "methyl"}, "about": "Each species is calculated as one molecule in vacuum, in its lowest form found. Molecules are chosen to fill series, and some have never been made.", "series": ["The ions of Si(O)MeX, in the gas", "The ions of Si(O)HX, in the gas"], "method": {"structure": "The lowest form found of the neutral, a singlet, from starts that the learned potential OrbMol-v2 proposed. It was relaxed in ωB97X-D3(BJ), in PySCF.", "cross_section": "The binary-encounter-Bethe (BEB) model of Kim and Rudd (Phys. Rev. A 50, 3954), a formula with no fitted constant, on the binding and kinetic energies of Hartree–Fock orbitals from PySCF 2.15.1. Those are in def2-TZVP. The level with the largest share (97%) of the orbital that ωB97X-D3(BJ)'s ion lacks is moved to ωB97M-V's vertical ionisation energy, as is any that lies above that, and the others keep Hartree–Fock's energies, which are often too deep. The rates depend strongly on those levels, so they're rougher than the peak. It's the total over all the ions that a collision gives, but leaves out excitation followed by autoionisation. Orbitals of like energies are listed together. Atoms beyond Ne have that basis uncontracted, and SBKJC core potentials, after Huo and Kim (Chem. Phys. Lett. 319, 576). Ionisation from those cores is left out.", "on_G₀W₀'s_levels": "The same sum, on ωB97X-D3(BJ)'s orbitals in that basis, with their binding energies from PySCF's G₀W₀ (density-fitted, by analytic continuation), and with no level moved. Each estimates a band of the photoelectron spectrum, without spin–orbit coupling, though beyond about 20 eV a real band often breaks up into satellites. Levels that DFT puts deeper than 40 eV only keep DFT's energies, and are marked so. A level's make-up is Löwdin's, in the free atoms' orbitals.", "dipole_and_polarisability": "ωB97M-V without its VV10 term, in PySCF, with all electrons in x2c-TZVPPall and diffuse functions. The polarisability is the electronic part alone, from the dipole in small static fields."}, "checks_against_measurements": ["On 13 measured peak cross sections of main-group molecules (etchants, CO2 and halides of Si, Ga, Ge and Sn), BEB on Hartree–Fock's levels is off by a mean of 1.54 Å² (20.6%), and it misses the limits that were set beforehand (20% in values, 50% in their differences, and 85% of those with the right sign). Its mean signed error is -9.8%, and its largest is 3.71 Å². Its differences between related molecules are 38% off, and 10 of the 11 that are clearly not zero have the right sign. On those 13, BEB on G₀W₀'s levels is off by 22.7%, and misses the limits too. On 7 more (alcohols, oxides of nitrogen and C2H2), which are too few to judge, the two are off by 12.5% and 20.6%, or 16.1% and 19.5% with a rough value for SiMe4.", "The rates, and the cross sections away from the peak, aren't checked.", "On 240 measured photoelectron bands up to 20 eV, of 50 small closed-shell molecules with no metal (matched in order), G₀W₀ is off by a mean of 0.24 eV (1.6%) and at most 1.0 eV, which passes the limit of 3% that was set beforehand. On 58 measured first bands of closed shells, many with heavy atoms, G₀W₀ is off by a mean of 0.15 eV (1.3%) and at most 0.5 eV, which passes the limit of 3% that was set beforehand. Radicals' aren't checked.", "On 16 measured polarisabilities (of hydrides, halides, three metallocenes and OsO4), ωB97M-V is off by a mean of 0.31 Å³ (3.6%), which passes the limit of 6% that was set beforehand, as do its trends. It had no case like this one, so this counts as unchecked."], "vertical_ionisation_energy_eV": {"ωB97M-V": 10.25, "PBE0-D3(BJ)": 10.12, "r²SCAN-D4": 10.1, "B2GP-PLYP-D3(BJ)": 10.39, "CCSD(T)": 10.43}, "Hartree–Fock_orbitals_[binding_eV,kinetic_eV,electrons]": [[11.6, 49.9, 2, "moved to the ionisation energy"], [12.0, 47.3, 2], [13.7, 51.7, 2], [14.1, 29.1, 2], [16.2, 26.0, 4], [18.1, 21.1, 2], [26.8, 32.2, 2], [33.5, 71.6, 2], [305.9, 435.8, 2], [557.7, 794.6, 2]], "BEB_cross_section_Å²": {"12 eV": 0.167, "15 eV": 0.765, "20 eV": 2.36, "30 eV": 4.88, "50 eV": 7.02, "70 eV": 7.53, "100 eV": 7.4, "200 eV": 5.94, "500 eV": 3.51, "1000 eV": 2.13}, "its_peak": {"eV": 78, "Å²": 7.56}, "BEB_rate_coefficient_for_Maxwellian_electrons_m³_per_s": {"kT = 2 eV": {"value": 1.2e-16, "with_the_methods'_highest_and_lowest_ionisation_energies": [1.1e-16, 1.3e-16]}, "kT = 3 eV": {"value": 1.1e-15, "with_the_methods'_highest_and_lowest_ionisation_energies": [1.1e-15, 1.2e-15]}, "kT = 5 eV": {"value": 8.4e-15, "with_the_methods'_highest_and_lowest_ionisation_energies": [8.2e-15, 8.5e-15]}, "kT = 10 eV": {"value": 4.8e-14, "with_the_methods'_highest_and_lowest_ionisation_energies": [4.7e-14, 4.8e-14]}}, "on_G₀W₀'s_levels": {"G₀W₀_levels_[binding_eV,kinetic_eV,electrons,make-up]": [[10.5, 53.4, 2, "77% O 2p"], [11.3, 48.1, 2, "78% O 2p"], [12.4, 55.7, 2, "75% O 2p"], [13.3, 26.1, 2, "32% C 2p, 26% H 1s"], [15.4, 26.2, 4, "58% C 2p, 34% H 1s"], [17.0, 20.3, 2, "29% H 1s, 27% Si 3s"], [23.7, 33.1, 2, "51% C 2s, 35% H 1s"], [28.4, 71.7, 2, "75% O 2s"], [280.0, 435.4, 2, "99% C 1s", "DFT's"], [521.4, 793.9, 2, "100% O 1s", "DFT's"]], "BEB_cross_section_Å²": {"12 eV": 0.173, "15 eV": 0.935, "20 eV": 2.8, "30 eV": 5.51, "50 eV": 7.74, "70 eV": 8.23, "100 eV": 8.03, "200 eV": 6.4, "500 eV": 3.76, "1000 eV": 2.28}, "its_peak": {"eV": 75, "Å²": 8.24}, "BEB_rate_coefficient_for_Maxwellian_electrons_m³_per_s": {"kT = 2 eV": 1.4e-16, "kT = 3 eV": 1.3e-15, "kT = 5 eV": 9.7e-15, "kT = 10 eV": 5.4e-14}, "agreement": "Its first level, at 10.54 eV, is 3% above ωB97M-V's vertical ionisation energy. Its peak is 9% above that on Hartree–Fock's levels, and its rate at kT = 3 eV is 17% above theirs."}, "in_ωB97M-V": {"dipole_moment_D": 4.53, "mean_polarisability_Å³": 6.23}, "atoms_in_ωB97X-D3(BJ)_Å": "Si 0.000 0.000 0.000; O -0.434 0.755 -1.242; H 1.074 0.497 0.898; C -0.690 -1.605 0.608; H -1.089 -1.477 1.619; H 0.109 -2.351 0.669; H -1.478 -1.971 -0.050", "run_times": ["ωB97X-D3(BJ) relaxations of a neutral species, with its vibrations, and its single points in four functionals and with spin–orbit coupling, and its ions at that structure, its Hartree–Fock orbitals and its dipole in small fields, in PySCF (7 atoms): 169 s on 4 vCPUs (AMD EPYC).", "ωB97X-D3(BJ) single points of a neutral and its cation, with the neutral's Hartree–Fock orbitals and G0W0 levels, in PySCF (7 atoms): 17 s on 4 vCPUs (AMD EPYC)."]}